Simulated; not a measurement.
{"formula": "(H3O)2SO4·6H2O", "space_group": "Cc", "property": "orbital make-up of the electronic states", "method": {"name": "r²SCAN+rVV10, with Löwdin's projections of the states", "program": "our DFT code", "known_error": "In our tests on 61 crystals, our DFT code and VASP agreed within 0.05 eV on a centre and 1 point on a share nine times in ten, but another choice of orbitals often changes a share by 10 to 60% of itself, and typically moves a centre by 0.1 eV, or by 0.3 for an early metal's d and 0.7 for a metal's p."}, "notes": ["Our DFT code projects the states on free atoms' orbitals, made orthogonal by Löwdin's method, and our own script averages over energy, so counts and shares are approximate.", "A shell's centre is the mean energy of the middle 80% of its filled states, over all its element's atoms, and its marks are the means around their 10% and 90% points. Its count includes its share of the bonds, so a formally empty shell has one too.", "What a shell has below the lowest energy that is counted, as in the 2s bands of N, O and F, is left out, so its count can be short.", "Energies are from the valence-band top, and states are counted down to −12 eV. A shell may have gaps between its marks, so its centre is a mean and needn't be a level. Weight in a distant band can pull a mark far out, and the centre too.", "The shares of the highest filled and the lowest empty state are means over any states that are degenerate with them. Those within 0.3 eV can differ, since a flatter band nearby can outweigh that state.", "The remaining notes are on the crystal's structure and ground state.", "In a crystal of molecules, the gap in r²SCAN+rVV10 was typically 35 to 45% narrower than by G₀W₀ in our tests."], "caution": "Some of these results are doubtful; see the notes after them.", "values": {"filled_shells": {"H 1s": {"electrons_per_atom": 0.4, "centre_eV": -6.71, "lower_mark_eV": -7.6, "upper_mark_eV": -3.9}, "S 3p": {"electrons_per_atom": 1.2, "centre_eV": -5.55, "lower_mark_eV": -7.1, "upper_mark_eV": -3.5}, "O 2p": {"electrons_per_atom": 5.0, "centre_eV": -3.29, "lower_mark_eV": -7.2, "upper_mark_eV": -0.5}}, "shares_within_0.3_eV_of_the_valence_band_top_percent": {"O 2p": 99, "the rest": 1}, "shares_within_0.3_eV_of_the_conduction_band_bottom_percent": {"H 1s": 58, "O 2p": 3, "the rest": 40}, "shares_of_the_highest_filled_state_percent": {"O 2p": 99, "the rest": 1}, "shares_of_the_lowest_empty_state_percent": {"H 1s": 58, "O 2p": 2, "the rest": 40}}, "structure": {"cell": {"a": 10.336, "b": 10.328, "c": 11.463, "beta": 116.11}, "sites": [["H", "4a", 0, 0.009, 0], ["H", "4a", 0.0035, 0.2943, 0.2564], ["H", "4a", 0.0156, 0.3823, 0.8191], ["H", "4a", 0.0453, 0.4887, 0.5969], ["H", "4a", 0.0691, 0.3575, 0.537], ["H", "4a", 0.0769, 0.0151, 0.1976], ["H", "4a", 0.1564, 0.1571, 0.5667], ["H", "4a", 0.1604, 0.0612, 0.0574], ["H", "4a", 0.1735, 0.2599, 0.8886], ["H", "4a", 0.2063, 0.3903, 0.8382], ["H", "4a", 0.223, 0.2441, 0.4945], ["H", "4a", 0.2919, 0.2366, 0.0958], ["H", "4a", 0.348, 0.263, 0.7031], ["H", "4a", 0.3467, 0.1343, 0.0263], ["H", "4a", 0.3634, 0.1386, 0.3385], ["H", "4a", 0.456, 0.0081, 0.3986], ["H", "4a", 0.473, 0.4516, 0.2538], ["H", "4a", 0.5032, 0.3863, 0.7747], ["S", "4a", 0.2637, 0.3704, 0.2967], ["O", "4a", 0.0508, 0.0182, 0.2736], ["O", "4a", 0.0967, 0.0017, 0.5727], ["O", "4a", 0.1088, 0.394, 0.2139], ["O", "4a", 0.1313, 0.3235, 0.8167], ["O", "4a", 0.1955, 0.2441, 0.5663], ["O", "4a", 0.2587, 0.1721, 0.0256], ["O", "4a", 0.2797, 0.2497, 0.3725], ["O", "4a", 0.3259, 0.4819, 0.3848], ["O", "4a", 0.3419, 0.3536, 0.2155], ["O", "4a", 0.4217, 0.0699, 0.321], ["O", "4a", 0.446, 0.2703, 0.7763], ["O", "4a", 0.4993, 0.071, 0.0229]], "relaxed_in": "r²SCAN+rVV10", "starting_structure": "a calculated one from the Materials Project"}, "ground_state": {"method": "r²SCAN+rVV10", "program": "our DFT code", "energy_above_hull_meV_per_atom": 1, "magnetic_order": "none"}, "notes_on_the_results": {"notes": ["The rest of the states lies in shells that aren't named, such as most elements' outer s, or in no orbital, as between the atoms. At the conduction-band bottom it is so large that the named shells are a poor description."]}, "run_times": {"this_property": ["Our DFT code, r²SCAN+rVV10 single point with density of states (62 atoms, 48 k-points, 384-point k-mesh for the density of states): 2.5 min on 16 vCPUs (AMD EPYC)."]}}